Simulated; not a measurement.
{"formula": "Sr2Ni(SeO3)3", "space_group": "P-1", "property": "electronic permittivity and Born charges", "method": {"name": "HSE06 perturbation theory, with the ions held, on the structure from r²SCAN+U (U = 2.4 eV on Ni), in its magnetic order", "program": "dft", "known_error": "In our tests of HSE06 on 15 magnetic insulators, beside four in which it gave no value or didn't finish, the electronic permittivity was typically 6% from the measured one, and no crystal's mean error was much over 10%, except in two compounds of Eu, whose values were 20 and 51% too high."}, "notes": ["The indices and the reflectance, at normal incidence, hold well below the gap and above the vibrations, and the polarisability is by Clausius and Mossotti's relation. A single permittivity is a mean over directions, and the single index and the reflectance follow from the mean electronic permittivity. The principal indices are listed lowest first, and the birefringence is their spread.", "Tensors have x along a and y in the plane of a and b, and a Born tensor is that of the atom at its site's listed position, with a row for each direction of the field. An element's sites are numbered in the structure's order.", "The structure's stability wasn't tested in HSE06.", "The remaining notes are on the crystal's structure and ground state.", "In our tests on oxides of divalent Mn or Ni, the gap in r²SCAN with a U was mostly too narrow, by up to 1.8 eV.", "r²SCAN+U can choose the wrong magnetic order, or give one to a crystal that really has none."], "caution": "Some of these results are doubtful; see the notes after them.", "structure": {"cell": {"a": 7.305, "b": 7.622, "c": 8.732, "alpha": 103.06, "beta": 105.59, "gamma": 95.25}, "sites": [["Sr", "2i", 0.1264, 0.4826, 0.3049], ["Sr", "2i", 0.2556, 0.9148, 0.1107], ["Ni", "2i", 0.4046, 0.6648, 0.7468], ["Se", "2i", 0.1375, 0.9165, 0.7043], ["Se", "2i", 0.2666, 0.3625, 0.9117], ["Se", "2i", 0.4042, 0.2128, 0.5448], ["O", "2i", 0.0091, 0.1239, 0.1815], ["O", "2i", 0.026, 0.2949, 0.854], ["O", "2i", 0.135, 0.6979, 0.5973], ["O", "2i", 0.2697, 0.589, 0.9097], ["O", "2i", 0.328, 0.3612, 0.1139], ["O", "2i", 0.3352, 0.4229, 0.5731], ["O", "2i", 0.3573, 0.9443, 0.849], ["O", "2i", 0.3709, 0.7503, 0.3266], ["O", "2i", 0.4372, 0.187, 0.3566]], "relaxed_in": "r²SCAN+U (U = 2.4 eV on Ni)", "starting_structure": "a calculated one from the Materials Project"}, "values": {"electronic_permittivity": 3.14, "refractive_index": 1.77, "principal_refractive_indices": [1.754, 1.773, 1.789], "birefringence": 0.034, "reflectance_below_the_gap": 0.078, "electronic_polarisability_Å3_per_formula_unit": 22.4, "electronic_permittivity_tensor": [[3.11, -0.04, 0], [-0.04, 3.15, -0.03], [0, -0.03, 3.17]], "born_charges_e": [{"site": "Sr1", "mean": 2.54, "tensor": [[2.64, 0.19, 0.23], [0.03, 2.4, -0.16], [0.12, 0.06, 2.56]]}, {"site": "Sr2", "mean": 2.73, "tensor": [[2.62, -0.06, -0.07], [0.02, 2.67, 0.19], [0.12, 0.05, 2.89]]}, {"site": "Ni", "mean": 2.17, "tensor": [[2.23, -0.27, -0.2], [-0.11, 2.3, -0.28], [-0.15, -0.42, 1.99]]}, {"site": "Se1", "mean": 2.37, "tensor": [[2.72, 0.03, -0.23], [-0.11, 2.33, 0.42], [-0.24, 0.42, 2.06]]}, {"site": "Se2", "mean": 2.51, "tensor": [[2.14, 0.41, 0.54], [0.33, 2.7, -0.3], [0.45, -0.48, 2.68]]}, {"site": "Se3", "mean": 2.46, "tensor": [[2.28, -0.72, -0.02], [-0.78, 2.14, -0.06], [-0.14, 0.21, 2.96]]}, {"site": "O1", "mean": -1.62, "tensor": [[-2.06, -0.46, 0.74], [0.11, -1.33, -0.03], [0.31, 0.14, -1.45]]}, {"site": "O2", "mean": -1.63, "tensor": [[-2.33, -0.13, -0.22], [-0.46, -1.4, -0.06], [-0.71, 0, -1.17]]}, {"site": "O3", "mean": -1.59, "tensor": [[-1.39, 0.33, 0.01], [0.36, -1.92, -0.25], [0.18, -0.83, -1.46]]}, {"site": "O4", "mean": -1.66, "tensor": [[-1.22, -0.34, 0.11], [0.14, -2.55, 0.07], [0.09, 0.39, -1.22]]}, {"site": "O5", "mean": -1.66, "tensor": [[-1.31, 0.13, -0.37], [0.02, -1.03, 0.59], [0.06, 0.41, -2.65]]}, {"site": "O6", "mean": -1.65, "tensor": [[-1.26, 0.96, 0.11], [0.4, -2.24, -0.2], [0.13, -0.47, -1.45]]}, {"site": "O7", "mean": -1.63, "tensor": [[-1.85, 0.37, -0.5], [-0.05, -1.48, -0.25], [-0.23, 0.09, -1.56]]}, {"site": "O8", "mean": -1.61, "tensor": [[-1.84, -0.19, -0.64], [0.26, -1.28, 0.36], [-0.84, -0.03, -1.71]]}, {"site": "O9", "mean": -1.72, "tensor": [[-1.38, -0.26, 0.5], [-0.16, -1.3, -0.03], [0.87, 0.46, -2.46]]}]}, "ground_state": {"method": "r²SCAN+U", "program": "dft", "energy_above_hull_meV_per_atom": 0, "magnetic_order": "antiferromagnetic"}, "notes_on_the_results": {"notes": ["The field's k-mesh was a little too coarse. So HSE06's response is corrected by half of the change that PBEsol+U shows from that mesh to a converged one, since HSE06's electronic permittivity changed by about that share in our tests. Uncorrected, the mean electronic permittivity is 3.12."]}, "run_times": {"this_property": ["HSE06 single point (60 atoms, 4 k-points, spin-polarised): 93 s on 16 vCPUs (AMD EPYC).", "HSE06 DFPT permittivity and Born charges with their ground state (60 atoms, 4 k-points, spin-polarised): 2.4 h on 32 vCPUs (AMD EPYC).", "PBEsol+U single point, 2 runs (60 atoms, spin-polarised): 20 s (12 k-points) and 50 s (60 k-points) on 16 vCPUs (AMD EPYC).", "PBEsol+U single point with band energies, 2 runs (60 atoms, 60 k-points, spin-polarised): 1.8 min (bands at 30 k-points) and 3.1 min (bands at 70 k-points) on 16 vCPUs (AMD EPYC).", "PBEsol+U DFPT permittivity and Born charges with their ground state (60 atoms, 4 k-points, spin-polarised): 14 min on 16 vCPUs (AMD EPYC).", "PBEsol+U DFPT permittivity and Born charges with their ground state (60 atoms, 12 k-points, 16-point k-mesh for the field's response in a reduced basis, spin-polarised): 16 min on 32 vCPUs (AMD EPYC).", "Together these used 90 vCPU-hours."]}}